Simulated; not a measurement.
{"material": "amorphous CaMgO₂ on monolayer MoS₂", "family": "amorphous insulators on monolayer channels", "design": {"channel": "MoS2", "host": "Ca", "guest": "Mg", "share": 0.5, "nitrogen": 0}, "what": "one cell of amorphous CaMgO₂", "formula": "Ca30Mg30O60", "method": "Quenched from the melt with the learned potential PET-MAD, which also gave the vibrations, and relaxed with its cell in r²SCAN (our DFT code). The gap with vibrations is from one snapshot, so its difference from the gap at rest is noisy. A gap is at Γ. It passes over one filled level for every 20 anions, and up to as many empty ones that are spread over fewer than ten atoms. The optical permittivity is from r²SCAN in VASP.", "check_against_measurements": {"summary": "This method failed its check, against 20 barriers for holes by photoemission on MoS₂ and WS₂ of one or more layers. A change of insulator was 1.31 eV off (root mean square), where 0.5 was allowed and predicting no change gives 1.28. The values were 1.0 eV off, and the worst, one each of TiO₂ and ZnO, 2.5 eV. Three changes of channel on silica were 0.95 eV off, against 0.57. Six conduction edges by internal photoemission were from 0.4 eV too low to 1.4 eV too high. These figures are from before hydrogen was tethered to the anions in the melt. The channel's gap, which the barrier for electrons subtracts, is unchecked, as are the density, the permittivity and the bonds.", "properties": {}}, "caveats": ["By our own rule, a cell is partly crystallised if its cations' strongest Bragg peak is over half a perfect crystal's. Glassy ones have 0.15 to 0.4 of it, and some lie between.", "The hybrid's gaps of these glasses can miss those of real films by about 2 eV either way. Silica's is 9.9 eV against a measured 8.9 (Afanas'ev and Stesmans, 2000)."], "quench_ps": 13.8, "partly_crystallised": false, "density_g_cm3": 2.827, "optical_permittivity_zz": 3.093, "gap_ev": {"r2scan": 3.147, "hse06": 4.109, "dielectric_dependent_pbe0": 5.48, "dielectric_dependent_pbe0_with_vibrations": 5.272}, "cations": {"Ca": {"anions_around": 5.433, "median_bond_angstrom": 2.355}, "Mg": {"anions_around": 4.1, "median_bond_angstrom": 1.982}}, "largest_force_left_ev_angstrom": 0.045, "structure_from_learned_potential": {"lattice_angstrom": [[11.992, 0.0, 0.0], [0.0, 11.992, 0.0], [0.0, 0.0, 11.992]], "sites_fractional": [["O", 0.9911, 0.5055, 0.5777], ["O", 0.1592, 0.6466, 0.6724], ["O", 0.2819, 0.5028, 0.9366], ["O", 0.8856, 0.2623, 0.5921], ["O", 0.2974, 0.0039, 0.7867], ["O", 0.8313, 0.4797, 0.7812], ["O", 0.1011, 0.9037, 0.6483], ["Mg", 0.9631, 0.5989, 0.4419], ["Mg", 0.6834, 0.1825, 0.2297], ["Mg", 0.568, 0.5275, 0.7178], ["O", 0.8138, 0.6602, 0.4361], ["O", 0.3427, 0.7052, 0.2733], ["O", 0.2597, 0.452, 0.2174], ["O", 0.4756, 0.838, 0.7276], ["Ca", 0.9142, 0.8964, 0.5818], ["O", 0.9964, 0.4875, 0.3145], ["Ca", 0.8375, 0.176, 0.7775], ["Ca", 0.856, 0.8809, 0.8337], ["Mg", 0.077, 0.2287, 0.9298], ["Mg", 0.1661, 0.3971, 0.3449], ["O", 0.2201, 0.3786, 0.6077], ["Mg", 0.0739, 0.055, 0.7181], ["Mg", 0.7714, 0.6304, 0.7933], ["Ca", 0.4608, 0.5124, 0.9726], ["Mg", 0.3549, 0.5475, 0.3112], ["Mg", 0.9695, 0.1427, 0.5141], ["Ca", 0.7966, 0.4267, 0.6043], ["Mg", 0.9289, 0.4537, 0.9064], ["O", 0.7305, 0.5666, 0.2287], ["Ca", 0.1719, 0.9941, 0.486], ["Ca", 0.3413, 0.6986, 0.7053], ["Ca", 0.8795, 0.3383, 0.3902], ["Mg", 0.2739, 0.1507, 0.843], ["O", 0.3325, 0.0691, 0.5435], ["Mg", 0.5689, 0.3309, 0.4461], ["Mg", 0.3594, 0.9467, 0.6464], ["Ca", 0.1569, 0.4481, 0.0673], ["O", 0.9336, 0.7821, 0.2112], ["O", 0.4122, 0.5289, 0.6944], ["O", 0.0998, 0.0702, 0.8885], ["Mg", 0.8684, 0.4736, 0.1989], ["O", 0.1728, 0.2738, 0.8147], ["Ca", 0.5887, 0.7765, 0.8921], ["O", 0.3019, 0.8228, 0.5459], ["O", 0.4496, 0.2732, 0.5408], ["Ca", 0.303, 0.3962, 0.7871], ["Mg", 0.677, 0.0795, 0.9518], ["O", 0.5129, 0.6773, 0.0404], ["O", 0.4143, 0.2433, 0.8595], ["Mg", 0.2584, 0.2247, 0.5414], ["Ca", 0.3779, 0.445, 0.5289], ["O", 0.7954, 0.3157, 0.2139], ["Ca", 0.3132, 0.7163, 0.0711], ["Ca", 0.895, 0.2256, 0.0798], ["O", 0.0358, 0.5679, 0.8703], ["O", 0.1429, 0.6421, 0.0814], ["O", 0.5379, 0.7475, 0.4543], ["Mg", 0.0259, 0.8659, 0.324], ["Ca", 0.7039, 0.6008, 0.0419], ["O", 0.6577, 0.6516, 0.6662], ["Mg", 0.1555, 0.5225, 0.5664], ["Ca", 0.0529, 0.3228, 0.6746], ["Ca", 0.1367, 0.148, 0.2325], ["O", 0.508, 0.3766, 0.0842], ["O", 0.2321, 0.5322, 0.425], ["O", 0.4555, 0.936, 0.3169], ["Mg", 0.9938, 0.0052, 0.9976], ["Ca", 0.6514, 0.9116, 0.3887], ["Ca", 0.5, 0.0262, 0.1332], ["Mg", 0.701, 0.3885, 0.8307], ["O", 0.709, 0.4107, 0.4373], ["O", 0.6302, 0.3824, 0.6827], ["O", 0.0833, 0.2705, 0.0867], ["Mg", 0.5784, 0.7921, 0.6084], ["Mg", 0.3911, 0.8011, 0.4101], ["O", 0.061, 0.7356, 0.4296], ["O", 0.8855, 0.7252, 0.7002], ["Ca", 0.5125, 0.7747, 0.2002], ["O", 0.9651, 0.9859, 0.4306], ["Mg", 0.1809, 0.6222, 0.9016], ["O", 0.8324, 0.0387, 0.9545], ["O", 0.7192, 0.8674, 0.5634], ["Mg", 0.1484, 0.7693, 0.5656], ["Mg", 0.5362, 0.256, 0.9777], ["O", 0.624, 0.5285, 0.8759], ["O", 0.912, 0.028, 0.7069], ["Mg", 0.9077, 0.0746, 0.305], ["O", 0.6201, 0.1568, 0.0816], ["Ca", 0.6368, 0.5875, 0.4119], ["O", 0.7644, 0.7338, 0.9223], ["O", 0.1108, 0.1534, 0.5929], ["Ca", 0.971, 0.6935, 0.0314], ["O", 0.6882, 0.8133, 0.2329], ["Ca", 0.3999, 0.9116, 0.9028], ["Mg", 0.8038, 0.7088, 0.2776], ["O", 0.5774, 0.9518, 0.9572], ["O", 0.9917, 0.2013, 0.3595], ["O", 0.9646, 0.0529, 0.1528], ["O", 0.7499, 0.0462, 0.2806], ["O", 0.6635, 0.2252, 0.8598], ["O", 0.0006, 0.8539, 0.9422], ["Ca", 0.1497, 0.878, 0.8347], ["Ca", 0.5283, 0.2315, 0.7079], ["Ca", 0.8068, 0.9245, 0.1375], ["Ca", 0.1431, 0.6441, 0.2754], ["O", 0.5541, 0.2387, 0.3111], ["Ca", 0.3811, 0.3008, 0.2145], ["O", 0.4868, 0.4702, 0.367], ["O", 0.28, 0.7531, 0.882], ["Mg", 0.0001, 0.6082, 0.7165], ["O", 0.9305, 0.2895, 0.8943], ["O", 0.3734, 0.8897, 0.0911], ["Mg", 0.3071, 0.9535, 0.2247], ["Mg", 0.7778, 0.7175, 0.5796], ["Ca", 0.6239, 0.4088, 0.2308], ["O", 0.2509, 0.257, 0.3738], ["O", 0.8786, 0.5152, 0.0467], ["Ca", 0.4154, 0.1252, 0.3887], ["O", 0.3404, 0.1157, 0.1961], ["O", 0.1678, 0.9488, 0.3006]]}, "structure_after_r2scan": {"lattice_angstrom": [[12.264, -0.33, -0.226], [-0.33, 12.082, -0.313], [-0.226, -0.313, 11.484]], "sites_fractional": [["O", 0.9733, 0.501, 0.5512], ["O", 0.1535, 0.6328, 0.662], ["O", 0.2934, 0.5323, 0.9117], ["O", 0.9008, 0.2567, 0.6214], ["O", 0.3103, 0.0139, 0.8079], ["O", 0.8193, 0.4699, 0.7852], ["O", 0.1029, 0.9007, 0.6575], ["Mg", 0.9474, 0.6175, 0.4341], ["Mg", 0.6881, 0.1886, 0.239], ["Mg", 0.564, 0.5182, 0.7046], ["O", 0.8118, 0.6931, 0.4411], ["O", 0.3404, 0.7027, 0.2739], ["O", 0.292, 0.4437, 0.1752], ["O", 0.4763, 0.8441, 0.7301], ["Ca", 0.9212, 0.889, 0.5664], ["O", 0.977, 0.5174, 0.2993], ["Ca", 0.8433, 0.1649, 0.7889], ["Ca", 0.8498, 0.8745, 0.8205], ["Mg", 0.092, 0.2278, 0.9639], ["Mg", 0.1801, 0.3755, 0.2801], ["O", 0.2071, 0.3775, 0.6107], ["Mg", 0.0707, 0.0512, 0.7253], ["Mg", 0.7681, 0.6205, 0.8049], ["Ca", 0.4574, 0.4984, 0.9836], ["Mg", 0.3575, 0.5468, 0.2953], ["Mg", 0.9776, 0.1513, 0.5204], ["Ca", 0.8024, 0.4038, 0.606], ["Mg", 0.9237, 0.4456, 0.9089], ["O", 0.7233, 0.5735, 0.2312], ["Ca", 0.1745, 0.9854, 0.4958], ["Ca", 0.3484, 0.697, 0.6898], ["Ca", 0.8986, 0.3658, 0.3892], ["Mg", 0.285, 0.1635, 0.8593], ["O", 0.3359, 0.0713, 0.5565], ["Mg", 0.5731, 0.3423, 0.4776], ["Mg", 0.3582, 0.9488, 0.658], ["Ca", 0.1697, 0.4543, 0.0247], ["O", 0.9149, 0.7978, 0.2019], ["O", 0.4137, 0.531, 0.6687], ["O", 0.1019, 0.0769, 0.9004], ["Mg", 0.8544, 0.4894, 0.1889], ["O", 0.1942, 0.2936, 0.8648], ["Ca", 0.5867, 0.7686, 0.8906], ["O", 0.2969, 0.8223, 0.5479], ["O", 0.4319, 0.2783, 0.5438], ["Ca", 0.3192, 0.4002, 0.7733], ["Mg", 0.6747, 0.0769, 0.9539], ["O", 0.5077, 0.6724, 0.0338], ["O", 0.4242, 0.2595, 0.8574], ["Mg", 0.2529, 0.2253, 0.5426], ["Ca", 0.357, 0.4335, 0.5037], ["O", 0.7967, 0.3274, 0.215], ["Ca", 0.3038, 0.7002, 0.0501], ["Ca", 0.9178, 0.2369, 0.1137], ["O", 0.0516, 0.5126, 0.8371], ["O", 0.1332, 0.6368, 0.0815], ["O", 0.5381, 0.7575, 0.4566], ["Mg", 0.0256, 0.8715, 0.3121], ["Ca", 0.6902, 0.602, 0.0435], ["O", 0.6497, 0.6555, 0.6759], ["Mg", 0.1374, 0.5031, 0.5412], ["Ca", 0.0638, 0.3255, 0.7183], ["Ca", 0.1427, 0.1334, 0.243], ["O", 0.5245, 0.3753, 0.0913], ["O", 0.219, 0.5123, 0.3951], ["O", 0.4564, 0.9404, 0.3283], ["Mg", 0.9824, 0.0075, 0.9935], ["Ca", 0.6521, 0.9147, 0.3976], ["Ca", 0.5083, 0.0237, 0.1485], ["Mg", 0.6871, 0.3794, 0.8208], ["O", 0.712, 0.4272, 0.4404], ["O", 0.6212, 0.3687, 0.6591], ["O", 0.1039, 0.2893, 0.1304], ["Mg", 0.5821, 0.7978, 0.6179], ["Mg", 0.3924, 0.8054, 0.4138], ["O", 0.056, 0.7481, 0.4281], ["O", 0.8859, 0.7045, 0.7118], ["Ca", 0.5017, 0.775, 0.1978], ["O", 0.9739, 0.9914, 0.4263], ["Mg", 0.1809, 0.6151, 0.8376], ["O", 0.8242, 0.0327, 0.9463], ["O", 0.7267, 0.8709, 0.594], ["Mg", 0.1461, 0.766, 0.5732], ["Mg", 0.5484, 0.2574, 0.9782], ["O", 0.6131, 0.5129, 0.872], ["O", 0.9162, 0.0214, 0.7049], ["Mg", 0.9036, 0.0725, 0.3039], ["O", 0.6153, 0.158, 0.0847], ["Ca", 0.6325, 0.5986, 0.4158], ["O", 0.7586, 0.7389, 0.9312], ["O", 0.119, 0.1493, 0.6057], ["Ca", 0.9683, 0.7043, 0.0366], ["O", 0.677, 0.8145, 0.2349], ["Ca", 0.4075, 0.9062, 0.9092], ["Mg", 0.7944, 0.7222, 0.2766], ["O", 0.588, 0.9391, 0.9801], ["O", 0.9796, 0.2119, 0.3617], ["O", 0.9718, 0.0629, 0.1527], ["O", 0.7466, 0.048, 0.2763], ["O", 0.6624, 0.2174, 0.8529], ["O", 0.9973, 0.8567, 0.9372], ["Ca", 0.1551, 0.8907, 0.8535], ["Ca", 0.5134, 0.2127, 0.6994], ["Ca", 0.7798, 0.9147, 0.1168], ["Ca", 0.1396, 0.6409, 0.2785], ["O", 0.5635, 0.2376, 0.3313], ["Ca", 0.3985, 0.2957, 0.2091], ["O", 0.4841, 0.4743, 0.3675], ["O", 0.2718, 0.7582, 0.8621], ["Mg", 0.989, 0.5879, 0.7029], ["O", 0.9502, 0.2857, 0.9187], ["O", 0.3742, 0.8774, 0.0927], ["Mg", 0.3089, 0.9491, 0.2236], ["Mg", 0.7725, 0.7191, 0.5966], ["Ca", 0.6319, 0.4075, 0.2496], ["O", 0.254, 0.2585, 0.3676], ["O", 0.8651, 0.5336, 0.0331], ["Ca", 0.4163, 0.1295, 0.3958], ["O", 0.3477, 0.1089, 0.1939], ["O", 0.1715, 0.9494, 0.2983]]}, "run_times": ["r²SCAN and HSE06 on the channel in our DFT code, 2 runs (3 to 12 atoms): 8 to 30 s each on 16 vCPUs (AMD EPYC, Intel Xeon).", "melt, quench and vibrations of the glass with PET-MAD, 6 runs (120 atoms): 2,224 to 3,639 s each on 4 vCPUs (AMD EPYC).", "r²SCAN relaxation of the glass in our DFT code, 6 runs (120 atoms): 100 to 439 s each on 16 vCPUs (AMD EPYC, Intel Xeon).", "levels of the glass in our DFT code, once with HSE06 and twice with dielectric-dependent PBE0, 6 runs (120 atoms): 294 to 620 s each on 16 vCPUs (AMD EPYC).", "melt and quench of the film with PET-MAD, 16 runs (144 atoms): 1,894 to 3,994 s each on 4 vCPUs (AMD EPYC).", "relaxation of the sheet on the film with PET-MAD and D3, 16 runs (180 atoms): 524 to 746 s each on 4 vCPUs (AMD EPYC).", "r²SCAN+rVV10 relaxation of the stack in our DFT code, 16 runs (180 atoms): 77 to 166 s each on 16 vCPUs (AMD EPYC)."]}